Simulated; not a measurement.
{"formula": "Y4ScAl5", "space_group": "P4/mmm", "property": "optical response and colour of a metal", "method": {"name": "r²SCAN", "program": "dft", "known_error": "In our tests on 21 metals, its reflectance near 633 nm missed the measured one by 4 percentage points in the median, but by 19 to 28 in copper, TiN and AuAl₂, and in an earlier test by 38 in VN."}, "notes": ["The spectrum is that of independent particles, without local fields or spin–orbit coupling. The free electrons' damping isn't calculated, but taken as 0.1 eV. The transitions between bands are smeared by 0.1 eV, and their lifetimes, which would smooth peaks and dips, are left out.", "A reflectance is a flat surface's at normal incidence, and the colour is that of its mirror reflection in daylight. They and ε are means over polarisations. The film is free-standing and has that mean ε, and the sunlight is AM1.5G. The sphere is far smaller than the wavelength, and a value for a range is a mean over photon energy.", "The lowest plasmon is taken as the first energy at which ε₁ rises through zero with an ε₂ under 2, or under 5 if that zero is sharp. The strongest peak of energy loss can lie far higher. Over 8 eV ε₁ often grazes zero, so the plasmon can be many eV wide, and another zero could have counted. Its energy hasn't been tested against measurement."], "values": {"unscreened_plasma_energy_of_free_electrons_eV": 3.39, "least_unscreened_plasma_energy_over_polarisations_eV": 2.84, "polarisation_of_plasmon_and_onset": "across c", "lowest_plasmon_eV": 13.84, "interband_onset_eV": null, "reflectance_percent": {"450 nm": 58, "550 nm": 61, "633 nm": 62, "650 nm": 62}, "permittivity_at_633_nm": {"ε1": -2.3, "ε2": 32}, "interband_ε2": {"0.5 eV": 14, "0.75 eV": 16, "1 eV": 20, "1.25 eV": 28, "1.5 eV": 36, "2 eV": 31, "3 eV": 16, "5 eV": 4.4}, "plasmonic_quality_−ε1/ε2_at_633_nm": 0.07, "colour_CIELAB": {"L*": 82, "a*": 0, "b*": 3, "C*": 3}, "sunlight_absorbed_by_an_opaque_piece_percent": 42, "daylight_through_a_10_nm_film_percent": 17, "width_of_hyperbolic_range_eV": 0.0, "absorption_of_a_small_sphere_in_water_um2_per_um3": {"400 to 700 nm": 13, "700 to 1350 nm": 3.1}, "mean_interband_ε2_from_800_to_2500_nm": 23}, "structure": {"cell": {"a": 3.543, "c": 17.933}, "sites": [["Y", "2g", 0, 0, 0.1906], ["Y", "2g", 0, 0, 0.3966], ["Sc", "1a", 0, 0, 0], ["Al", "1d", 0.5, 0.5, 0.5], ["Al", "2h", 0.5, 0.5, 0.0853], ["Al", "2h", 0.5, 0.5, 0.2933]], "relaxed_in": "r²SCAN", "starting_structure": "a calculated one from the Alexandria database"}, "ground_state": {"method": "r²SCAN", "program": "dft", "energy_above_hull_meV_per_atom": 43, "magnetic_order": "none"}, "notes_on_the_results": {"notes": ["The free electrons' plasma energy is 3.39 eV (3.6 across c and 2.8 along c). The plasmon is given for light polarised across c, where the crystal conducts best. That polarisation's ε₁ first rises through zero at 0.62 eV, but with an ε₂ of 16 that is too damped to count as a plasmon. The lowest zero that is sharp, or has little loss, is the plasmon at 13.84 eV.", "Up to 8 eV, the mean ε₂ of the transitions between bands has local peaks of 37 at 1.6 eV and 6.7 at 6.5 eV. For light polarised across c, the ε₂ of the transitions between bands is already over 1 at 0.3 eV, the lowest energy that is looked at, so no onset is given. A clear window, in which it stays under 1 just above the plasmon, is looked for only where the plasmon lies under 5 eV.", "The absorption of a small sphere of it in water has no strong, clear peak between 0.5 and 5 eV, but rises to 115 μm² per μm³ by 5 eV. The sphere's plasmon needs ε₁ near −3.5 and a small ε₂.", "From 5.86 eV to 6.08 eV, ε₁ is negative for one polarisation and positive for another. But to count as hyperbolic it has to be larger in size than ε₂ in both, and no such range is 0.05 eV wide. Within that stretch it comes nearest at 5.96 eV, where ε is −0.73 + 5.4i across c and 0.23 + 5.6i along c."]}, "run_times": {"this_property": ["r²SCAN single point with independent-particle optics (10 atoms, 288 k-points, 127 bands, k·p interpolation between the k-points): 91 s on 4 vCPUs (AMD EPYC)."]}}